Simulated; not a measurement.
{"formula": "Bi3IrO7", "space_group": "Cmcm", "property": "electric field gradients and quadrupole couplings", "method": {"name": "r²SCAN", "program": "dft", "known_error": "These runs use the DFT code's usual PAW data, as the ground state did."}, "notes": ["Spin–orbit coupling is left out, which can move the gradients at and beside Bi and Ir. In our tests it moved some heavy elements' by next to nothing, and Bi's in Bi₂Se₃ by over half.", "The gradients are those of the magnetic state, whose order, uneven filling of the orbitals or slight distortion can give a site a gradient or an asymmetry that the structure's symmetry forbids. Where it makes a site's atoms differ, the largest is given. An NQR line leaves out the hyperfine field of that order, which would split it.", "The gradient at Ir depends on how its open d shell is filled, which spin–orbit coupling, left out here, can change. In our tests on four salts of Fe with nearly degenerate d orbitals, the splittings were mostly 1.6 to 3 times too large.", "The remaining notes are on the crystal's structure and ground state.", "Without a U, r²SCAN can turn an insulating oxide or halide with moments into a metal.", "r²SCAN can give a metal moments that are too large, or that the real one lacks, and can choose the wrong order."], "caution": "Some of these results are doubtful; see the notes after them.", "structure": {"cell": {"a": 7.701, "b": 10.678, "c": 7.499}, "sites": [["Bi", "4a", 0, 0, 0], ["Bi", "8g", 0.2352, 0.2635, 0.25], ["Ir", "4b", 0, 0.5, 0], ["O", "4c", 0, 0.1371, 0.25], ["O", "4c", 0, 0.4407, 0.25], ["O", "4c", 0, 0.8629, 0.25], ["O", "16h", 0.1918, 0.3781, 0.5308]], "relaxed_in": "r²SCAN", "starting_structure": "a calculated one from the Alexandria database"}, "values": {"sites": {"Bi1": {"Vzz_1e21_V_per_m2": -15.8, "asymmetry": 0.74, "Vzz_axis": "along c", "isotope": "209Bi", "quadrupole_coupling_size_MHz": 161, "highest_NQR_line_MHz": 25.6}, "Bi2": {"Vzz_1e21_V_per_m2": -11.8, "asymmetry": 0.12, "Vzz_axis": "at 21° to its shortest bond (to O)", "isotope": "209Bi", "quadrupole_coupling_size_MHz": 120, "highest_NQR_line_MHz": 20.0}, "Ir": {"Vzz_1e21_V_per_m2": 10.3, "asymmetry": 0.99, "isotope": "191Ir", "quadrupole_coupling_size_MHz": 203, "highest_NQR_line_MHz": 117}, "O1": {"Vzz_1e21_V_per_m2": 1.21, "asymmetry": 0.77, "isotope": "17O", "quadrupole_coupling_size_MHz": 0.749, "highest_NQR_line_MHz": 0.206}, "O2": {"Vzz_1e21_V_per_m2": 8.27, "asymmetry": 0.31, "isotope": "17O", "quadrupole_coupling_size_MHz": 5.12, "highest_NQR_line_MHz": 1.51}, "O3": {"Vzz_1e21_V_per_m2": 0.84, "asymmetry": 0.36, "isotope": "17O", "quadrupole_coupling_size_MHz": 0.521, "highest_NQR_line_MHz": 0.153}, "O4": {"Vzz_1e21_V_per_m2": 5.64, "asymmetry": 0.75, "isotope": "17O", "quadrupole_coupling_size_MHz": 3.49, "highest_NQR_line_MHz": 0.963}}}, "ground_state": {"method": "r²SCAN", "program": "dft", "energy_above_hull_meV_per_atom": 32, "magnetic_order": "ferromagnetic", "kind_of_order_is_decided_in_this_method": false}, "notes_on_the_results": {"notes": ["The gradients are for atoms at rest. Vzz is the tensor's principal value of largest size. A coupling is the size of eQVzz/h, for the isotope's tabulated quadrupole moment Q (Stone, IAEA, INDC(NDS)-0833, 2021, and for Bi arXiv:2503.19488). A site's number counts its element's sites in the structure's order.", "By Löwdin's projections in the DFT code, Bi1's p orbital along the axis of Vzz holds 0.54 electrons, and the two across it 0.53 each on average; Bi2's p orbital along the axis of Vzz holds 0.55 electrons, and the two across it 0.54 each on average. These counts move charge from anions to cations, so they compare only between sites with like neighbours, and to about 0.03 electron. In our tests an imbalance of under 0.2 electron followed the gradient poorly.", "The gradient at Ir is less sure than the known error says.", "At Ir, O1, O2, O3 and O4, a coarser mesh of k-points may change the gradient by up to a quarter, or by 0.04 × 10²¹ V/m² where it is small.", "Where the asymmetry is near 1, Vzz's sign and axis say little.", "The remaining notes are on the crystal's structure and ground state.", "The crystal lies 32 meV per atom above another structure of this formula, one built by analogy with a form of Bi₃SbO₇, in space group P-1.", "The magnetic order is undecided, since the lowest states are too close to rank with confidence."]}, "run_times": {"this_property": ["r²SCAN single point with electric field gradients (22 atoms, 576 k-points, spin-polarised): 76 s on 16 vCPUs (Intel Xeon).", "r²SCAN single point with electric field gradients on a coarser k-mesh as a check (22 atoms, 300 k-points, spin-polarised): 47 s on 16 vCPUs (Intel Xeon).", "r²SCAN single point (22 atoms, 300 k-points, spin-polarised): 98 s on 16 vCPUs (Intel Xeon).", "Together these used 59 vCPU-minutes."]}}